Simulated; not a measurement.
{"formula": "Sr3ScAs3", "space_group": "Cmce", "property": "orbital make-up of the electronic states", "method": {"name": "r²SCAN+rVV10, with Löwdin's projections of the states", "program": "our DFT code", "known_error": "In our tests on 61 crystals, our DFT code and VASP agreed within 0.05 eV on a centre and 1 point on a share nine times in ten, but another choice of orbitals often changes a share by 10 to 60% of itself, and typically moves a centre by 0.1 eV, or by 0.3 for an early metal's d and 0.7 for a metal's p."}, "notes": ["Our DFT code projects the states on free atoms' orbitals, made orthogonal by Löwdin's method, and our own script averages over energy, so counts and shares are approximate.", "A shell's centre is the mean energy of the middle 80% of its filled states, over all its element's atoms, and its marks are the means around their 10% and 90% points. Its count includes its share of the bonds, so a formally empty shell has one too.", "Energies are from the valence-band top, and states are counted down to −17 eV. A shell may have gaps between its marks, so its centre is a mean and needn't be a level. Weight in a distant band can pull a mark far out, and the centre too.", "The shares of the highest filled and the lowest empty state are means over any states that are degenerate with them. Those within 0.3 eV can differ, since a flatter band nearby can outweigh that state.", "The rest of the states lies in shells that aren't named, such as most elements' outer s, or in no orbital, as between the atoms. Most metals' empty p shells aren't projected on, so their neighbours' counts and shares take in part of that weight.", "The empty d shell of Sr is projected on for the shares, and not for the counts.", "The d shells of Sr and Sc are wide enough to take in part of the neighbours' states, so their weight in the filled states can be too high.", "The remaining notes are on the crystal's structure and ground state.", "The gap in r²SCAN+rVV10 is typically 20 to 30% too narrow, by our tests."], "caution": "The crystal's structure or ground state is in some doubt; see the notes after the results.", "values": {"filled_shells": {"Sc 3d": {"electrons_per_atom": 1.8, "centre_eV": null, "lower_mark_eV": null, "upper_mark_eV": -0.6}, "As 4s": {"electrons_per_atom": 1.7, "centre_eV": -9.21, "lower_mark_eV": -9.7, "upper_mark_eV": -8.9}, "As 4p": {"electrons_per_atom": 4.7, "centre_eV": -1.13, "lower_mark_eV": -2.2, "upper_mark_eV": -0.3}}, "shares_within_0.3_eV_of_the_valence_band_top_percent": {"As 4p": 79, "Sr 4d": 15, "Sc 3d": 3, "the rest": 3}, "shares_within_0.3_eV_of_the_conduction_band_bottom_percent": {"Sc 3d": 65, "Sr 4d": 22, "As 4p": 4, "As 4s": 1, "the rest": 9}, "shares_of_the_highest_filled_state_percent": {"As 4p": 91, "Sr 4d": 6, "the rest": 3}, "shares_of_the_lowest_empty_state_percent": {"Sc 3d": 52, "Sr 4d": 39, "As 4p": 3, "the rest": 6}}, "structure": {"cell": {"a": 19.41, "b": 6.87, "c": 12.73}, "sites": [["Sr", "8f", 0, 0.1587, 0.1563], ["Sr", "16g", 0.1796, 0.1734, 0.8658], ["Sc", "8d", 0.4129, 0, 0], ["As", "8f", 0, 0.222, 0.3973], ["As", "16g", 0.1606, 0.2167, 0.6219]], "relaxed_in": "r²SCAN+rVV10", "starting_structure": "a calculated one from the Alexandria database"}, "ground_state": {"method": "r²SCAN+rVV10", "program": "our DFT code", "energy_above_hull_meV_per_atom": 47, "magnetic_order": "none"}, "notes_on_the_results": {"notes": ["Part of Sc 3d lies far down, among the s bands, which pull its lower mark down to −5.6 eV, and can pull its centre too, which comes out at −1.30 eV, so neither is given as a value.", "The remaining notes are on the crystal's structure and ground state.", "The crystal lies 47 meV per atom above another structure of this formula, one built by analogy with a form of Sr₃InP₃, in space group Pnma."]}, "run_times": {"this_property": ["Our DFT code, r²SCAN+rVV10 single point with density of states, 2 runs (28 atoms, 48 k-points, 405-point k-mesh for the density of states): 1.9 min each on 16 vCPUs (AMD EPYC).", "Of these, the runs added for the analysis of the shells (methods run: r²SCAN+rVV10) used 31 vCPU-minutes.", "Of these, the runs added for the analysis of the band edges (methods run: r²SCAN+rVV10) used 30 vCPU-minutes.", "A calculation may also rest on runs that weren't added for it."]}}